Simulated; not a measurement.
{"formula": "Ag2Cr2SbS6", "space_group": "C2/m", "property": "band gap", "method": {"name": "HSE06, without phonons or spin–orbit coupling, but for the values that name the coupling", "program": "dft", "known_error": "In our tests on 44 magnetic insulators of 3d metals, HSE06 missed the measured gap, mostly an edge of absorption, by 0.7 eV on average, and was usually too wide."}, "notes": ["Whether the gap is direct is judged in the zone of the magnetic cell, which is twice as large as the crystal's primitive cell and folds its bands.", "HSE06 can open a false gap in a magnetic chalcogenide, pnictide or intermetallic compound of V, Cr, Fe, Co or Ni that is really a metal, or make a real gap far too wide: in one of our tests three times the measured one.", "That is with the moments along c, and is only an estimate, since a magnet's band edges may be other states in the two methods.", "The remaining notes are on the crystal's structure and ground state.", "r²SCAN can choose the wrong magnetic order, or give one to a crystal that really has none."], "structure": {"cell": {"a": 6.295, "b": 10.868, "c": 7.588, "beta": 105.7}, "sites": [["Ag", "4g", 0, 0.1767, 0], ["Cr", "4h", 0, 0.3398, 0.5], ["Sb", "2c", 0, 0, 0.5], ["S", "4i", 0.4135, 0, 0.6821], ["S", "8j", 0.1228, 0.1801, 0.3216]], "relaxed_in": "r²SCAN", "starting_structure": "a calculated one from the Alexandria database"}, "values": {"band_gap_eV": 0.77, "gap_type": "indirect", "least_direct_gap_eV": 1.02, "band_gap_with_spin_orbit_eV": 0.77}, "ground_state": {"method": "r²SCAN", "program": "dft", "energy_above_hull_meV_per_atom": 49, "band_gap_eV": 0.57, "band_gap_with_spin_orbit_eV": 0.57, "magnetic_order": "antiferromagnetic"}, "notes_on_the_results": {"notes": ["Spin–orbit coupling doesn't change the gap in r²SCAN on this structure, and so is taken not to change HSE06's."]}, "run_times": {"this_property": ["HSE06 single point with band energies (22 atoms, 16 k-points, bands at 6 k-points, spin-polarised): 99 s on 16 vCPUs (AMD EPYC).", "PBEsol+U single point, 6 runs (22 atoms, 9 k-points, spin-polarised): 14 to 28 s each on 4 vCPUs (AMD EPYC), summing to 2.0 min.", "PBEsol+U search for the lowest filling of the orbitals (22 atoms, 9 k-points, spin-polarised, light settings): 16 s on 4 vCPUs (AMD EPYC).", "HSE06 single point with band energies (22 atoms, 16 k-points, bands at 6 k-points, spin-polarised): 12 min on 16 vCPUs (AMD EPYC).", "Together these used 3.8 vCPU-hours."]}}